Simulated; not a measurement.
{"formula": "Sr2Sb2O2Se3", "space_group": "C2/m", "property": "Seebeck coefficient against doping and temperature", "of": {"carriers": "electrons"}, "method": {"name": "Boltzmann equation at a constant relaxation time, on r²SCAN's bands with spin–orbit coupling", "program": "The DFT code and BoltzTraP2 26.3.1", "known_error": "In our tests on 18 doped crystals with gaps under 1 eV in r²SCAN, it missed 76 measured coefficients by 24 μV/K in the median, and nine in ten by under 100."}, "notes": ["BoltzTraP2 interpolated the bands from 512 k-points that symmetry leaves distinct, and misses further points near the edges by about 1 meV.", "Each mass is that of one parabolic band with as many electrons and the same conductivity or Seebeck coefficient. Those are of the electrons alone, and count the undoped crystal's own among them.", "While one sign of carrier conducts, the coefficient depends on how the relaxation time changes with energy, and not on its length. The second set of values has scattering in proportion to the density of states, which in doped crystals missed measurements by more, nearly always falling short, and sometimes had the wrong sign.", "The highest power factor is sought among the dopings of 10¹⁷ to 10²¹ per cm³ that give the coefficient the carriers' own sign, and leave the Fermi level within 0.5 eV of the gap.", "Doping only moves the Fermi level in the static crystal's bands, which is crude at 10²¹ per cm³. Phonon drag and polarons are left out, and whether the crystal can be so doped or so heated isn't calculated.", "The remaining notes are on the crystal's structure and ground state.", "A measured crystal that otherwise matches it is reported with a distortion to a lower symmetry, which the calculated one lacks."], "caution": "Some of these results are doubtful; see the notes after them.", "structure": {"cell": {"a": 13.394, "b": 4.036, "c": 9.561, "beta": 123.43}, "sites": [["Sr", "4i", 0.1021, 0, 0.3938], ["Sb", "4i", 0.3082, 0, 0.8553], ["O", "4i", 0.3137, 0, 0.6547], ["Se", "2a", 0, 0, 0], ["Se", "4i", 0.3686, 0, 0.2966]], "relaxed_in": "r²SCAN", "starting_structure": "a calculated one from the Alexandria database"}, "values": {"net_doping_per_cm3": [1e+18, 1e+19, 1e+20, 1e+21], "seebeck_coefficient_microvolt_per_K": {"300 K": [-474, -284, -130, -39], "600 K": [-594, -398, -214, -80], "900 K": [-517, -462, -272, -112]}, "seebeck_coefficient_with_scattering_by_density_of_states_microvolt_per_K": {"300 K": [-383, -195, -67, 4], "600 K": [-499, -304, -130, -17], "900 K": [-302, -366, -183, -41]}, "seebeck_coefficient_by_axis_microvolt_per_K": {"best conducting": {"300 K": [-477, -286, -129, -33], "600 K": [-590, -393, -207, -67], "900 K": [-573, -452, -260, -98]}, "second": {"300 K": [-472, -282, -134, -50], "600 K": [-607, -411, -231, -102], "900 K": [-423, -482, -295, -135]}, "third": {"300 K": [-431, -241, -117, -65], "600 K": [-598, -404, -240, -109], "900 K": [-236, -486, -306, -141]}}, "conductivity_over_relaxation_time_1e18_per_ohm_m_s": {"300 K": [0.081, 0.8, 7.6, 52], "600 K": [0.071, 0.7, 6.7, 48], "900 K": [0.072, 0.59, 5.7, 43]}, "conductivity_over_relaxation_time_by_axis_1e18_per_ohm_m_s": {"best conducting": {"300 K": [0.17, 1.7, 17, 100], "600 K": [0.15, 1.5, 14, 92], "900 K": [0.14, 1.2, 12, 81]}, "second": {"300 K": [0.064, 0.63, 5.9, 50], "600 K": [0.058, 0.57, 5.6, 49], "900 K": [0.07, 0.53, 5.2, 46]}, "third": {"300 K": [0.0045, 0.042, 0.26, 3.2], "600 K": [0.0032, 0.032, 0.29, 3.0], "900 K": [0.0047, 0.03, 0.29, 2.8]}}, "undoped_seebeck_coefficient_microvolt_per_K": {"600 K": -17, "900 K": 22}, "undoped_seebeck_coefficient_with_scattering_by_density_of_states_microvolt_per_K": {"600 K": 342, "900 K": 271}, "undoped_seebeck_coefficient_by_axis_microvolt_per_K": {"best conducting": {"600 K": -402, "900 K": -223}, "second": {"600 K": 350, "900 K": 246}, "third": {"600 K": 596, "900 K": 429}}, "undoped_conductivity_over_relaxation_time_1e18_per_ohm_m_s": {"600 K": 0.0012, "900 K": 0.042}, "undoped_conductivity_over_relaxation_time_by_axis_1e18_per_ohm_m_s": {"best conducting": {"600 K": 0.0018, "900 K": 0.063}, "second": {"600 K": 0.0017, "900 K": 0.058}, "third": {"600 K": 0.00016, "900 K": 0.0057}}, "undoped_carriers_of_each_sign_per_cm3": {"600 K": 8500000000000000.0, "900 K": 3.3e+17}, "fermi_level_above_the_conduction_band_bottom_eV": {"300 K": [-0.07, -0.01, 0.08, 0.28], "600 K": [-0.21, -0.09, 0.04, 0.26], "900 K": [-0.38, -0.21, -0.02, 0.23]}, "conductivity_mass_in_electron_masses": {"300 K": [0.35, 0.35, 0.37, 0.54], "600 K": [0.4, 0.4, 0.42, 0.59], "900 K": [0.47, 0.48, 0.49, 0.65]}, "seebeck_mass_in_electron_masses": {"300 K": [0.86, 0.9, 1.1, 1.3], "600 K": [1.1, 1.1, 1.2, 1.4], "900 K": [1.2, 1.2, 1.3, 1.4]}, "highest_power_factor_over_relaxation_time_1e10_W_per_m_K2_s": {"300 K": 13, "600 K": 36, "900 K": 59}, "doping_at_that_power_factor_per_cm3": {"300 K": 1e+20, "600 K": 3e+20, "900 K": 5e+20}, "seebeck_coefficient_at_that_power_factor_microvolt_per_K": {"300 K": -109, "600 K": -136, "900 K": -154}, "gap_of_these_bands_eV": 0.88}, "ground_state": {"method": "r²SCAN", "program": "dft", "energy_above_hull_meV_per_atom": 0, "magnetic_order": "none"}, "notes_on_the_results": {"notes": ["The undoped crystal's own electrons and holes change the coefficient by 10 μV/K or more up to 10¹⁸ per cm³ at 900 K, and the second set's often at heavier doping and lower temperature too. Those values hang on the gap, and on giving electrons and holes the same relaxation time. r²SCAN usually makes a gap too narrow. HSE06 gives these bands a gap of 1.12 eV.", "The bands have a gap of 0.88 eV, against a gap of 0.94 eV without spin–orbit coupling.", "Within 0.3 eV of their bottom, the conduction bands have minima at Γ (one valley) and at a point near k = (0.99, 0.32, 0.01) (2 valleys, 0.13 eV higher). Here k is in the reciprocal axes of the conventional cell. Valleys with a barrier of under 15 meV between them count as one.", "The undoped values hang on the gap, and the coefficient above all on the assumption that electrons and holes have the same relaxation time. At 600 K the two sets disagree even in its sign, so the bands alone don't settle it. At 600 K they hold only for a perfect crystal, since a real one's defects can outnumber so few carriers. At 300 K the gap is too wide for the sums to give them.", "The values without an axis are for grains of all orientations side by side. In so low a symmetry the axes are the conductivity's principal ones, which are found anew at each doping and temperature. It can conduct under 5% as well along the third as it does at best, so the coefficient there is of little use, and a few carriers of the other sign can set it.", "The remaining notes are on the crystal's structure and ground state.", "Without spin–orbit coupling, a narrow gap in r²SCAN of a compound of Sb, Te, Hg or Tl can be too wide as well as too narrow."]}, "run_times": {"this_property": ["r²SCAN+SOC single point with band energies, 3 runs (9 atoms, 108 k-points): from 21 s (bands at 58 k-points) to 54 s (bands at 257 k-points) on 16 vCPUs (AMD EPYC), summing to 1.9 min.", "BoltzTraP2, band interpolation and Boltzmann transport (9 atoms, 4 bands, 512 irreducible k-points): 4 s on 4 vCPUs (AMD EPYC).", "BoltzTraP2, band interpolation and search for valleys (9 atoms, 4 bands, 512 irreducible k-points): 3 s on 4 vCPUs (AMD EPYC).", "Together these used 31 vCPU-minutes."]}}